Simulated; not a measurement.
{"formula": "Mn3Ir", "space_group": "P2_1/m", "property": "magnetic ground state among collinear orders", "method": {"name": "r²SCAN", "program": "dft", "known_error": "On metals of V to Ni other than oxides and halides in our tests, it told rightly whether a magnet has a net moment or is an antiferromagnet in 82 of 96, made strong magnets' net moments 14% too large on average, and gave moments to 13 of 22 that have no magnetic order. Its competing phases and elements may have used any of our builds. Put on one zero, their energies agreed within 0.13 meV per atom in nine of ten, but about one magnetic run in fifty ended in another state."}, "notes": ["The moments are spins alone, and a site's is that within a sphere whose radius is about 0.4 of its atom's shortest bond.", "A label such as Mn3 counts that element's sites, in the structure's order.", "The values with spin–orbit coupling rest on a further run, with no atom moved and the spins started along c. All the others leave it out.", "Plain r²SCAN's moments in the antiferromagnetic metals that we tested were about right where the measured ones are large, but 1 to 2 μB too high where those are about 2 μB or less. Plain r²SCAN also gives moments, small or large, to many metals that have no magnetic order.", "r²SCAN's large moments on Mn made several metals' volumes over 5% too large in our tests."], "caution": "Some of these results are doubtful; see the notes after them.", "structure": {"cell": {"a": 4.725, "b": 13.233, "c": 5.365, "beta": 91.33}, "sites": [["Mn", "2e", 0.0059, 0.25, 0.025], ["Mn", "2e", 0.0267, 0.25, 0.5298], ["Mn", "2e", 0.5352, 0.25, 0.769], ["Mn", "4f", 0.1605, 0.5848, 0.7384], ["Mn", "4f", 0.334, 0.0814, 0.5092], ["Mn", "4f", 0.3502, 0.0872, 0.0069], ["Ir", "2e", 0.5123, 0.25, 0.2776], ["Ir", "4f", 0.1565, 0.5809, 0.2364]], "relaxed_in": "r²SCAN", "starting_structure": "a calculated one from the Alexandria database"}, "values": {"magnetic_order": "antiferromagnetic", "kind_of_order_is_decided_in_this_method": true, "net_moment_μB_per_formula_unit": 0.0, "site_moments_μB": {"Mn3": [3.62, -3.62], "Mn4": [3.63, -3.63], "Mn2": [3.74, -3.74], "Mn1": [3.73, -3.73], "Mn5": [3.68, -3.68], "Mn6": [3.71, -3.71], "Ir1": [0.07, -0.07], "Ir2": [0.13, -0.13]}, "with_spin_orbit": {"sizes_of_spin_moments_μB": {"Mn": {"from": 3.61, "to": 3.73}}}, "without_it_on_the_same_k_points": {"sizes_of_spin_moments_μB": {"Mn": {"from": 3.62, "to": 3.74}}}, "list_of_orders": [{"order": "spins opposed in all of the Mn–Mn pairs at 2.60 Å, all at 2.69 Å, all at 2.71 Å, none at 2.75 Å and none at 3.66 Å", "energy_meV_per_magnetic_atom": -384}, {"order": "the ground state's order (spins opposed in half of the Mn–Mn pairs at 2.60 Å, half at 2.69 Å, half at 2.71 Å, all at 2.75 Å and none at 3.66 Å)", "energy_meV_per_magnetic_atom": -356}, {"order": "spins opposed in all of the Mn–Mn pairs at 2.60 Å, 3/4 at 2.69 Å, all at 2.71 Å, none at 2.75 Å and none at 3.66 Å", "energy_meV_per_magnetic_atom": -353}, {"order": "spins opposed in all of the Mn–Mn pairs at 2.60 Å, all at 2.69 Å, none at 2.71 Å, none at 2.75 Å and none at 3.66 Å", "energy_meV_per_magnetic_atom": -339}, {"order": "parallel spins", "energy_meV_per_magnetic_atom": 0}]}, "ground_state": {"method": "r²SCAN", "program": "dft", "energy_above_hull_meV_per_atom": 15}, "notes_on_the_results": {"notes": ["By their coarse meshes of k-points, the list's energies can be several meV off.", "The crystal's relaxation began in space group Pmmn with 24 atoms in the primitive cell, and didn't keep that symmetry.", "The crystal lies 15 meV per atom above another structure of this formula, one built by analogy with a form of Re₃Ir, in space group Pm-3m.", "Spins are opposed in all of the Mn1–Mn3 pairs at 2.59 Å and in all of the Mn1–Mn4 pairs at 2.66 Å.", "This is the lowest state found from 87 collinear starts. The list's distances and energies, per Mn, are from rougher runs with fewer k-points, on one structure from earlier in the search, far from the final one. With the two compared states relaxed and with the full k-points, this state lies 261 meV per Mn below parallel spins. The order that is lowest in the list ends 13.0 meV per Mn above this one. The list leaves out further states, from −323 up.", "By our own fit to the orders' energies, the couplings compete. So a non-collinear order, which this search leaves out, may be lower."]}}